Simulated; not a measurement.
{"material": "amorphous SiO₂/largely crystalline HfO₂ with an oxide layer of Ca", "family": "dipole layers between amorphous silica and largely crystalline hafnia", "design": {"dopant": "Ca", "codopant": null, "share": 50}, "added_cations_1e14_per_cm2": {"Ca": 7.26}, "method": "Learned potentials made this structure. NEP89 quenched the two films, and PET-MAD relaxed them, and then, with every mass set to 25 u, melted the middle of the stack at 5000 K, held it at 3200 K for 4.5 ps, cooled it to 1400 K in 9 ps and then to 100 K, and relaxed it. r²SCAN at 500 eV (PAW, Γ point, dipole correction) then relaxed it for up to 12 steps, towards 0.12 eV/Å. Atoms tagged 0 stayed where the potentials put them, and those tagged 2 moved as one body. The undoped stacks' and crystalline oxides' values were calculated beforehand in the DFT code, with the same PAW files. A threshold shift is the vacuum step of a blank, which is the same stack with a layer of HfO₂, less this stack's.", "check_against_measurements": "This method missed its check: for six elements, differences between mean shifts were 0.32 V off, where 0.25 was allowed and predicting no change gives 0.44. That supports a large change's direction, and not its size. The other quantities are unchecked. No measured shift was compared for Ca.", "limits": "There is no silicon channel, gate metal or fixed charge, and the layer was put at the interface by hand. The potentials have no explicit long-range electrostatics. PET-MAD's energies favour large dipoles more than r²SCAN's do, so it probably exaggerates differences between layers. The slab's free faces can set its gap. The melt's height is fixed by an assumed volume for each oxide, which the added thickness mostly repeats.", "note": "This is one small glass. Its step scatters from glass to glass by 0.6 to 1.2 V, depending on the layer, so only the mean of many is a prediction. A state's shares are as the DFT code divides it among the atoms, and another division would give other shares.", "zero_of_the_shifts": "The blank only adds HfO₂ to HfO₂, which should shift nothing, yet its vacuum step lies 0.26 ± 0.05 V from that of the stack with no layer, for an unknown cause. So the zero of these shifts is unsure by about that much, and those from the blank were mostly more negative than the measured ones.", "threshold_shift_of_all_cells_V": {"mean": -0.842, "standard_error": 0.079, "cells": 128, "mean_from_the_stack_with_no_layer": -0.578}, "r2SCAN": {"vacuum_step_hafnia_less_silica_eV": -0.959, "slab_gap_eV": 4.024, "highest_filled_state_shares": {"Si": 0.05, "O": 0.94, "Hf": 0.0, "Ca": 0.01}, "lowest_empty_state_shares": {"Si": 0.0, "O": 0.39, "Hf": 0.61, "Ca": 0.0}, "threshold_shift_V": -0.907, "largest_force_left_eV_per_angstrom": 0.083, "dopants": {"Ca": {"effective_coordination_number": 4.86, "oxygen_bond_angstrom": 2.322, "share_of_its_oxygens_on_Si": 0.7, "share_of_its_oxygens_on_Hf": 0.45}}, "Si_O_Si_bridges": 40, "oxygens_on_one_Si": 16, "O_O_bonds": 0}, "structure_from_the_learned_potentials": {"cell_angstrom": [10.5, 10.5, 29.0], "elements": "Si O O O O Si O Si O O O O O O O O Si O O O O Si Si O Si Si Si Si O O O O O O O O O Si O O O Si Si O O O Si O Si Si Si Si O O Si O O O O O O O Si Si O O Si Si O Si O O O O O O O Hf O O O O O O Hf Hf Hf Hf Hf Hf Hf O O Hf Hf Hf Hf Hf Hf Hf Hf Hf Hf O O O O O Hf O O O Hf O O Hf O O O O O O O O O O O O O Hf O O Hf O O O O O Hf O O O O O Ca Ca O Ca Ca O O O Ca Ca Ca O O Ca O O", "tags": "0000011001100101111111111000100010000001101111100111010010010100111111102211121211121211122221211111122122122111212211122212221222112222111221121111111111111111", "positions_angstrom": [[9.438, 1.567, 7.632], [3.667, 6.087, 7.792], [10.252, 8.343, 6.012], [7.912, 2.169, 7.785], [0.241, 3.894, 8.913], [2.511, 6.964, 14.791], [4.514, 3.402, 14.831], [0.986, 3.529, 7.54], [6.335, 0.138, 7.547], [10.427, 5.697, 13.885], [5.98, 0.554, 11.808], [3.45, 8.221, 9.315], [4.907, 9.695, 5.655], [3.8, 1.805, 10.718], [9.073, 8.654, 8.511], [2.917, 4.211, 11.78], [10.296, 4.448, 12.841], [7.224, 5.563, 11.44], [1.547, 6.187, 9.855], [7.837, 10.277, 13.329], [5.349, 9.971, 14.315], [6.32, 6.836, 10.936], [5.632, 3.229, 13.695], [9.689, 8.247, 11.079], [0.25, 5.315, 9.778], [6.342, 1.71, 7.902], [2.511, 9.424, 8.725], [1.383, 8.343, 6.215], [0.744, 0.587, 14.066], [2.467, 2.821, 7.662], [5.47, 8.047, 7.595], [5.261, 2.635, 7.086], [8.702, 4.025, 13.028], [9.355, 0.16, 6.851], [1.267, 4.969, 6.866], [10.402, 2.577, 6.776], [9.43, 6.233, 9.252], [3.481, 10.419, 6.066], [10.253, 1.352, 9.026], [1.708, 10.228, 9.903], [10.421, 4.795, 11.322], [2.72, 5.62, 6.545], [7.582, 5.221, 12.969], [6.521, 1.897, 14.098], [6.111, 1.863, 9.543], [5.262, 6.375, 9.766], [2.725, 2.664, 11.626], [7.583, 8.795, 6.266], [6.082, 9.27, 6.731], [5.368, 1.842, 10.988], [6.335, 0.343, 13.471], [9.0, 7.657, 9.786], [2.229, 6.995, 5.781], [2.122, 7.396, 13.296], [9.071, 9.065, 6.922], [2.196, 9.582, 5.496], [2.792, 1.938, 13.122], [1.453, 8.596, 7.821], [3.56, 4.339, 5.878], [7.368, 7.841, 10.176], [3.37, 10.364, 7.707], [1.851, 2.37, 15.735], [4.518, 7.212, 8.604], [3.714, 2.834, 6.565], [1.347, 2.214, 10.898], [10.082, 0.419, 11.463], [1.591, 1.954, 14.199], [9.464, 6.876, 14.579], [8.028, 6.588, 13.771], [0.595, 0.92, 10.328], [5.555, 3.073, 12.059], [3.457, 1.497, 5.636], [0.29, 9.683, 21.477], [3.795, 1.909, 21.685], [0.216, 8.642, 17.797], [2.035, 0.681, 19.591], [9.348, 6.458, 16.141], [7.293, 0.437, 23.066], [5.468, 3.18, 19.87], [7.289, 9.682, 21.479], [7.317, 3.1, 17.773], [4.12, 6.707, 14.914], [2.06, 3.531, 19.732], [5.541, 6.843, 23.497], [7.216, 4.231, 19.37], [3.793, 0.435, 23.065], [8.953, 1.842, 17.691], [7.328, 9.843, 19.215], [2.083, 7.54, 17.924], [2.041, 8.274, 21.962], [9.042, 3.027, 21.981], [9.04, 4.401, 23.451], [2.043, 1.587, 23.501], [9.191, 7.26, 18.081], [5.542, 8.273, 21.961], [0.295, 10.03, 19.376], [2.057, 1.978, 17.893], [4.092, 4.926, 16.086], [5.456, 7.185, 18.212], [3.95, 4.424, 19.389], [3.856, 10.038, 19.279], [7.291, 5.693, 23.076], [3.791, 5.694, 23.075], [5.574, 8.489, 19.859], [9.041, 6.842, 23.497], [5.54, 9.648, 23.428], [5.632, 0.449, 19.224], [2.039, 4.401, 23.45], [5.543, 3.025, 21.982], [3.947, 8.533, 17.859], [9.288, 2.272, 15.818], [0.393, 0.739, 17.636], [0.291, 5.693, 23.075], [5.685, 5.665, 19.491], [3.79, 4.433, 21.496], [0.292, 0.437, 23.065], [9.046, 0.515, 19.5], [0.538, 3.201, 13.588], [7.61, 0.352, 17.422], [0.29, 4.435, 21.495], [5.541, 4.402, 23.45], [7.292, 4.435, 21.495], [2.041, 8.542, 19.718], [0.292, 1.912, 21.686], [9.044, 9.646, 23.43], [2.04, 6.843, 23.495], [3.535, 0.702, 17.574], [3.792, 7.157, 21.68], [0.291, 7.156, 21.678], [9.042, 8.272, 21.962], [8.733, 5.594, 19.048], [9.013, 3.218, 19.873], [2.043, 3.026, 21.981], [9.043, 1.585, 23.503], [7.291, 7.156, 21.679], [7.294, 1.911, 21.687], [3.75, 3.455, 17.596], [7.302, 8.08, 17.872], [0.101, 4.495, 19.414], [5.544, 1.586, 23.504], [2.043, 9.648, 23.43], [3.458, 6.014, 18.138], [9.096, 8.451, 19.799], [3.787, 9.682, 21.477], [0.629, 9.057, 12.556], [5.888, 7.834, 14.267], [5.462, 7.43, 12.118], [0.206, 4.197, 15.853], [5.611, 1.579, 17.176], [0.646, 6.166, 18.448], [2.137, 5.495, 15.534], [6.369, 4.672, 13.846], [9.101, 1.611, 13.76], [3.092, 6.33, 11.432], [8.09, 9.967, 11.146], [5.736, 5.817, 16.737], [9.952, 8.359, 14.368], [0.459, 9.779, 15.846], [1.997, 8.048, 15.922], [0.252, 3.31, 17.874]]}, "structure_after_r2SCAN": {"cell_angstrom": [10.5, 10.5, 29.0], "elements": "Si O O O O Si O Si O O O O O O O O Si O O O O Si Si O Si Si Si Si O O O O O O O O O Si O O O Si Si O O O Si O Si Si Si Si O O Si O O O O O O O Si Si O O Si Si O Si O O O O O O O Hf O O O O O O Hf Hf Hf Hf Hf Hf Hf O O Hf Hf Hf Hf Hf Hf Hf Hf Hf Hf O O O O O Hf O O O Hf O O Hf O O O O O O O O O O O O O Hf O O Hf O O O O O Hf O O O O O Ca Ca O Ca Ca O O O Ca Ca Ca O O Ca O O", "tags": "0000011001100101111111111000100010000001101111100111010010010100111111102211121211121211122221211111122122122111212211122212221222112222111221121111111111111111", "positions_angstrom": [[9.438, 1.567, 7.632], [3.667, 6.087, 7.792], [10.252, 8.343, 6.012], [7.912, 2.169, 7.785], [0.241, 3.894, 8.913], [2.463, 6.853, 14.608], [4.486, 3.331, 14.706], [0.986, 3.529, 7.54], [6.335, 0.138, 7.547], [10.444, 5.55, 13.845], [5.867, 0.419, 11.796], [3.45, 8.221, 9.315], [4.907, 9.695, 5.655], [3.793, 1.765, 10.608], [9.073, 8.654, 8.511], [2.943, 4.156, 11.724], [10.338, 4.341, 12.761], [7.208, 5.47, 11.365], [1.57, 6.185, 9.793], [7.84, 10.213, 13.205], [5.434, 9.789, 14.355], [6.324, 6.782, 10.926], [5.644, 3.106, 13.632], [9.633, 8.245, 11.061], [0.264, 5.328, 9.746], [6.342, 1.71, 7.902], [2.511, 9.424, 8.725], [1.383, 8.343, 6.215], [0.807, 0.473, 13.939], [2.467, 2.821, 7.662], [5.47, 8.047, 7.595], [5.261, 2.635, 7.086], [8.745, 3.89, 12.888], [9.355, 0.16, 6.851], [1.267, 4.969, 6.866], [10.402, 2.577, 6.776], [9.43, 6.233, 9.252], [3.481, 10.419, 6.066], [10.253, 1.352, 9.026], [1.694, 10.207, 9.906], [10.466, 4.804, 11.28], [2.72, 5.62, 6.545], [7.613, 5.082, 12.872], [6.471, 1.752, 14.071], [6.144, 1.774, 9.545], [5.239, 6.358, 9.764], [2.745, 2.614, 11.554], [7.583, 8.795, 6.266], [6.082, 9.27, 6.731], [5.346, 1.731, 10.957], [6.322, 0.194, 13.436], [8.969, 7.642, 9.768], [2.229, 6.995, 5.781], [1.975, 7.275, 13.145], [9.071, 9.065, 6.922], [2.196, 9.582, 5.496], [2.85, 1.847, 13.024], [1.453, 8.596, 7.821], [3.56, 4.339, 5.878], [7.342, 7.792, 10.134], [3.37, 10.364, 7.707], [1.91, 2.258, 15.623], [4.518, 7.212, 8.604], [3.714, 2.834, 6.565], [1.336, 2.191, 10.878], [10.037, 0.411, 11.434], [1.642, 1.843, 14.094], [9.477, 6.74, 14.496], [8.06, 6.442, 13.678], [0.579, 0.898, 10.322], [5.579, 2.963, 12.001], [3.457, 1.497, 5.636], [0.388, 9.483, 21.316], [3.892, 1.709, 21.524], [0.3, 8.464, 17.63], [2.127, 0.501, 19.457], [9.364, 6.287, 16.046], [7.391, 0.237, 22.905], [5.566, 2.994, 19.718], [7.387, 9.482, 21.318], [7.404, 2.92, 17.601], [4.03, 6.438, 14.492], [2.165, 3.334, 19.563], [5.639, 6.643, 23.336], [7.325, 4.012, 19.218], [3.89, 0.235, 22.904], [9.045, 1.663, 17.562], [7.427, 9.659, 19.057], [2.159, 7.368, 17.725], [2.139, 8.074, 21.801], [9.14, 2.827, 21.82], [9.138, 4.201, 23.29], [2.14, 1.387, 23.34], [9.288, 7.072, 17.968], [5.64, 8.073, 21.8], [0.396, 9.838, 19.226], [2.148, 1.825, 17.769], [4.073, 4.868, 15.927], [5.541, 7.056, 18.041], [4.06, 4.237, 19.217], [3.937, 9.863, 19.12], [7.388, 5.493, 22.915], [3.889, 5.494, 22.914], [5.651, 8.302, 19.703], [9.138, 6.642, 23.336], [5.638, 9.448, 23.267], [5.727, 0.253, 19.046], [2.137, 4.201, 23.289], [5.64, 2.825, 21.821], [4.019, 8.379, 17.684], [9.371, 2.098, 15.689], [0.49, 0.573, 17.507], [0.389, 5.493, 22.914], [5.823, 5.441, 19.181], [3.887, 4.233, 21.335], [0.39, 0.237, 22.904], [9.14, 0.318, 19.358], [0.584, 3.087, 13.491], [7.72, 0.164, 17.267], [0.388, 4.235, 21.334], [5.639, 4.202, 23.289], [7.39, 4.235, 21.334], [2.134, 8.347, 19.54], [0.39, 1.712, 21.525], [9.142, 9.446, 23.268], [2.138, 6.643, 23.334], [3.62, 0.553, 17.437], [3.889, 6.957, 21.519], [0.388, 6.956, 21.517], [9.14, 8.072, 21.801], [8.839, 5.384, 18.902], [9.116, 3.003, 19.706], [2.141, 2.826, 21.82], [9.14, 1.385, 23.342], [7.389, 6.956, 21.518], [7.391, 1.711, 21.526], [3.86, 3.314, 17.431], [7.406, 7.913, 17.741], [0.192, 4.318, 19.265], [5.642, 1.386, 23.343], [2.14, 9.448, 23.269], [3.56, 5.858, 17.988], [9.202, 8.26, 19.659], [3.884, 9.482, 21.316], [0.608, 9.001, 12.479], [5.903, 7.604, 14.348], [5.519, 7.374, 12.136], [0.218, 4.055, 15.745], [5.701, 1.374, 16.97], [0.741, 5.999, 18.325], [2.094, 5.47, 15.538], [6.451, 4.503, 13.795], [9.148, 1.488, 13.62], [3.114, 6.276, 11.39], [8.041, 9.963, 11.033], [5.699, 5.959, 16.347], [9.949, 8.229, 14.298], [0.501, 9.66, 15.716], [2.115, 7.996, 15.737], [0.333, 3.141, 17.731]]}, "run_times": ["melt and quench of 2 cells with the learned potential PET-MAD, 64 runs (160 atoms): 2,224 to 5,007 s each on 4 vCPUs (AMD EPYC, Intel Xeon).", "r²SCAN relaxation, 128 runs (160 atoms): 94 to 841 s each on 16 vCPUs (AMD EPYC, Intel Xeon).", "HSE06 single point, 4 runs (160 atoms): 440 to 697 s each on 16 vCPUs (AMD EPYC, Intel Xeon)."]}